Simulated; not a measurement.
{"material": "amorphous Si₄₅N₃₀C₂₅ at 2.381 g/cm³", "nominal_atomic_percent": {"C": 25.0, "N": 30.0, "Si": 45.0}, "how_its_cells_were_made": "Learned potentials (NEPs) cooled 6 melts of about 100 atoms (starting temperature 3500 to 4100 K) at 7.8 to 36 K/ps, at the stated density. Of several coolings of each, the amorphous one of lowest energy was annealed by the learned potential PET-MAD. The amorphous ones were 1 from NEP89 and 5 from the NEP fitted to PBEsol. VASP, in r²SCAN+rVV10 without spin, then relaxed each glass's atoms at 0 K. Springs hindered gas molecules from forming while it was hot. The density is an input. So fast a quench leaves far more dangling bonds than a real film has, and the composition may really crystallise or unmix.", "cell": "Number 3 of 6. One cell's values scatter about the glass's.", "atoms_in_the_cell": {"C": 25, "N": 30, "Si": 45}, "structure": {"method": "A learned potential's quench, last relaxed in r²SCAN+rVV10 by our DFT code.", "cubic_cell_side_angstrom": 11.144, "positions_angstrom": {"C": [[1.86, 4.78, 4.82], [10.44, 9.2, 1.57], [10.55, 4.11, 1.72], [7.66, 8.29, 0.33], [1.07, 3.4, 4.58], [4.88, 9.25, 1.65], [7.63, 8.8, 8.31], [4.59, 6.12, 6.43], [1.97, 9.12, 3.07], [3.18, 4.65, 4.5], [10.42, 9.26, 9.72], [6.76, 5.93, 10.19], [4.85, 7.63, 6.93], [10.16, 9.88, 4.73], [0.29, 5.46, 2.46], [1.21, 6.21, 4.96], [4.89, 9.87, 4.68], [4.85, 9.06, 9.71], [1.94, 7.62, 8.47], [3.96, 6.05, 9.3], [7.48, 10.95, 5.52], [10.42, 7.85, 6.92], [9.34, 0.43, 7.54], [5.3, 3.69, 8.28], [2.3, 4.07, 8.54]], "N": [[6.03, 5.41, 4.3], [3.7, 1.17, 9.08], [7.66, 9.28, 3.06], [7.99, 3.18, 8.45], [10.62, 3.34, 7.0], [1.93, 1.72, 6.95], [7.61, 8.16, 5.6], [9.76, 7.46, 3.94], [4.19, 5.62, 1.01], [3.82, 10.52, 7.32], [10.97, 1.9, 8.99], [1.25, 10.64, 8.59], [5.07, 3.54, 2.53], [3.77, 1.74, 4.56], [2.03, 8.98, 5.87], [2.61, 3.27, 2.15], [9.28, 1.95, 5.03], [3.84, 7.4, 3.83], [7.73, 5.28, 1.91], [4.46, 3.55, 10.82], [7.66, 3.25, 3.31], [6.74, 3.31, 6.02], [9.68, 4.67, 4.4], [6.34, 0.71, 8.09], [1.48, 5.97, 11.06], [1.98, 9.36, 11.14], [1.23, 0.42, 4.58], [7.2, 5.86, 7.26], [6.64, 0.94, 4.97], [9.69, 6.62, 0.19]], "Si": [[10.78, 0.14, 8.77], [10.71, 6.05, 4.04], [6.66, 9.04, 1.68], [0.95, 2.86, 7.89], [6.49, 4.45, 2.92], [6.66, 8.2, 9.88], [1.17, 9.12, 9.52], [1.06, 9.35, 1.48], [4.39, 6.01, 4.62], [1.01, 3.76, 2.66], [3.78, 8.79, 0.22], [3.97, 4.94, 7.76], [4.99, 0.57, 4.74], [9.42, 8.22, 5.46], [3.93, 2.91, 9.33], [4.97, 5.32, 10.6], [2.16, 7.2, 3.34], [9.38, 0.25, 5.55], [3.97, 9.05, 3.23], [4.86, 11.03, 8.65], [3.81, 9.18, 6.15], [2.12, 5.85, 9.42], [6.82, 7.62, 7.05], [3.95, 3.91, 1.27], [9.55, 8.51, 8.3], [6.53, 2.51, 7.64], [2.82, 6.67, 0.99], [11.07, 5.67, 0.71], [7.61, 2.43, 4.79], [7.04, 4.78, 8.66], [1.15, 7.64, 6.64], [2.55, 0.43, 7.91], [6.9, 9.44, 4.66], [1.96, 1.73, 5.19], [9.55, 9.03, 3.14], [7.61, 10.77, 7.5], [10.41, 3.33, 5.26], [9.61, 8.47, 0.14], [3.95, 7.74, 8.61], [1.08, 9.94, 4.61], [6.31, 5.03, 5.98], [7.96, 6.32, 0.5], [9.54, 2.38, 8.02], [8.99, 4.25, 2.77], [3.73, 3.18, 3.57]]}}, "density": {"method": "It's an input.", "g_per_cm3": 2.38}, "pressure": {"method": "The static pressure at that density, in r²SCAN+rVV10 by our DFT code.", "known_error": "It was within 1.5 GPa of VASP's in 19 films. It depends on the quench, and isn't a prediction of a deposited film's stress.", "caution": "Some of these results are doubtful; see the notes after them.", "gpa": -10.2, "notes_on_the_results": {"caution": ["At this density the quenched network is strongly stretched, so the values below aren't those of a film that is free of stress."]}}, "thermal_conductivity": {"method": "Calculated by the harmonic theory of Allen and Feldman, in r²SCAN+rVV10 without spin, by our plane-wave PAW DFT code. That relaxed the cell's atoms again at its volume, to 0.003 eV/Å, and found its force constants by perturbation theory, at 500 eV and the k-point (¼, ¼, ¼). They were interpolated to 4×4×4 wavevectors, with the long-ranged forces of the Born charges. A mode's diffusivity sums its couplings to the others by the heat flux, and we gave that sum's delta function a Gaussian's standard deviation of 1.7 meV, which is four spacings of the lower half of the modes. The modes have Bose–Einstein statistics, and the structure is frozen at every temperature. Anharmonicity, the long free paths of sound waves, any electrons' heat and a film's interfaces are left out.", "known_error": "It failed its check, and can read far too low. For 17 films of silicon nitride, silicon and carbon at room temperature, it gave a median 0.7 of the measured value, and 0.4 to 1.0 for eight in ten. It told them apart no better than one constant does. Hydrogenated silicon came out at a third of the measured value, and a bulk diamond-like carbon at under a tenth. Three carbon films read 0.8 to 1.5 at room temperature, and 0.4 to 0.9 at 100 K.", "cautions": ["Some of these results are doubtful; see the notes after them."], "at_300_k_w_per_m_k": 1.15, "along_x_y_and_z_at_300_k_w_per_m_k": [1.42, 0.924, 1.11], "by_temperature_w_per_m_k": {"100 K": 0.456, "150 K": 0.718, "200 K": 0.911, "250 K": 1.05, "300 K": 1.15, "400 K": 1.28, "500 K": 1.36, "600 K": 1.4}, "notes_on_the_results": {"cautions": ["In this cell, halving or doubling the Gaussian changes the value at 100 K by 21%."]}}, "dielectric_response": {"method": "Perturbation theory in r²SCAN+rVV10 by our DFT code, on a shifted 2×2×2 mesh, with the ions' part from the harmonic modes at Γ. One soft mode can dominate that part in a cell.", "known_error": "These weren't checked against measurements, and defect levels in a quenched cell's gap can inflate them. In 16 cells the electronic constant was a median 7% above that of a method in VASP, and the static one 11%.", "electronic_dielectric_constant": 5.04, "static_dielectric_constant": 8.34, "mean_born_charges_e": {"C": -1.97, "N": -2.58, "Si": 2.82}}, "notes_on_the_results": {"remarks": ["The cells that count have small voids, as 3% of their volume lies over 2.5 Å from any atom."]}, "run_times": ["r²SCAN+rVV10 relaxation, perturbation theory with a field and Allen–Feldman sums in our DFT code (100 atoms): 607 s on 16 vCPUs (AMD EPYC)."]}